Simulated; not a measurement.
{"formula": "LaMg8Cu4", "space_group": "I4/mmm", "property": "Bader charges", "method": {"name": "r²SCAN, with Bader's analysis of the density", "program": "our DFT code", "known_error": "In our tests on over 100 crystals, our DFT code's and VASP's mean charges of an element differed by 0.01 e in the median, and by about 0.3 e at most, in perchlorates, where our DFT code's match a calculation with all the electrons."}, "notes": ["A Bader charge is not an oxidation state: in a salt it's usually smaller, and in an alloy it also counts how the atoms share the space.", "Our own script averages the atoms' charges, and gives any maximum of the density on a bond between two like atoms of a non-metal or metalloid to those atoms.", "Electrons between the atoms, as in an electride, count as an atom's unless the density has a maximum there."], "values": {"mean_charges_e": {"La": 0.97, "Mg": 1.21, "Cu": -2.52}, "mean_basin_volumes_Å3": {"La": 27.1, "Mg": 9.4, "Cu": 34.8}, "electrons_outside_the_atoms_per_formula_unit": 0.53}, "structure": {"cell": {"a": 9.622, "c": 5.329}, "sites": [["La", "2a", 0, 0, 0], ["Mg", "8i", 0.345, 0, 0], ["Mg", "8j", 0.2808, 0.5, 0], ["Cu", "8f", 0.25, 0.25, 0.25]], "relaxed_in": "r²SCAN", "starting_structure": "a calculated one from the Alexandria database"}, "ground_state": {"method": "r²SCAN", "program": "our DFT code", "energy_above_hull_meV_per_atom": 35, "magnetic_order": "none"}, "notes_on_the_results": {"notes": ["The density has maxima away from the nuclei, whose 0.53 electrons per formula unit belong to no atom.", "The basins leave out 2% of the cell, where the density is under 0.001 electrons per bohr³ or belongs to no atom."]}, "run_times": {"this_property": ["Our DFT code, r²SCAN single point with Bader charges (13 atoms, 360 k-points): 44 s on 4 vCPUs (AMD EPYC)."]}}